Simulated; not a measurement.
{"formula": "BiAuOTe", "space_group": "P4/nmm", "property": "spin–orbit splittings at the band edges", "method": {"name": "r²SCAN with spin–orbit coupling", "program": "dft", "known_error": "In our tests on 11 semiconductors with no atom heavier than tellurium, r²SCAN's split-off energies were typically 5% under the measured ones (in Carrier and Wei, arXiv:cond-mat/0403409), while its gaps are usually too narrow, and its spin splittings have had only one test against measurement (Sakano et al., arXiv:1205.3005)."}, "notes": ["The bands, and so the gap, were made self-consistent with spin–orbit coupling, with no atom moved.", "The crystal has an inversion, which with time reversal keeps every level twofold, so no band's spins are split.", "Coordinates of k are in the reciprocal axes of the conventional cell.", "The remaining notes are on the crystal's structure and ground state.", "The ground state's two gaps alone don't show whether spin–orbit coupling has inverted the bands.", "Without spin–orbit coupling, the gap in r²SCAN of a compound of Pb, Bi or Po can be far wider than the real one, as it is in PbTe and Bi₂Te₃.", "With spin–orbit coupling a gap in r²SCAN is usually too narrow, unless the bands are inverted, so it needn't be nearer the real one than the gap without."], "caution": "Some of these results are doubtful; see the notes after them.", "values": {"r²SCAN_gap_without_the_coupling_eV": 0.25, "r²SCAN_gap_with_the_coupling_eV": 0.12, "valence_top_at": "near k = (0.38, 0, 0.5)", "conduction_bottom_at": "Z", "valence_spin_splitting_meV": 0, "valence_spin_splitting_coefficient_α_eV_Å": 0, "conduction_spin_splitting_meV": 0, "conduction_spin_splitting_coefficient_α_eV_Å": 0}, "structure": {"origin_choice": 2, "cell": {"a": 4.054, "c": 10.251}, "sites": [["Bi", "2c", 0.25, 0.25, 0.3812], ["Au", "2a", 0.75, 0.25, 0], ["O", "2b", 0.75, 0.25, 0.5], ["Te", "2c", 0.25, 0.25, 0.795]], "relaxed_in": "r²SCAN", "starting_structure": "a calculated one from the Open Quantum Materials Database"}, "ground_state": {"method": "r²SCAN", "program": "dft", "energy_above_hull_meV_per_atom": 99, "magnetic_order": "none"}, "notes_on_the_results": {"notes": ["In so narrow a gap the coupling may have inverted the bands, which this calculation doesn't check.", "Without the coupling, neither edge is a threefold level that lies clear of the other bands, so no split-off energy is given."]}, "run_times": {"this_property": ["r²SCAN+SOC single point with band energies (8 atoms, 100 k-points, with a search for the band edges over many further k-points): 10 s on 16 vCPUs (AMD EPYC)."]}}